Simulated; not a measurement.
{"property": "core-level binding energies and their shifts (XPS)", "surface": "β-Si₃N₄(0001) with 6.0 NH₂ and 6.0 NH per nm²", "species": "S (sulfur atom), after a reaction on the surface. It has become H2NS (with NH2 from the slab, bonded to the surface's Si). Within the slab 1 Si–N bond opened.", "structure_from": "r²SCAN+rVV10 in our DFT code relaxed it, after a search with a learned potential. That search was for the whole adsorbate and met this product on the way, so other products may lie lower, and the barrier to it wasn't calculated. In that functional it lies at -2.08 eV from the clean slab and the free adsorbate.", "series": ["Core levels of the products of the adsorption of single atoms on β-Si₃N₄(0001) with 6.0 NH₂ and 6.0 NH per nm², changing the element", "Core levels of the products of the adsorption of S on the metals, nitrides and oxides that meet in selective deposition, changing the surface"], "slab": "The slab was cut from the bulk crystal, with five atomic planes. Its lowest layers are held at the bulk's places, and their cut bonds are capped with H. Its top was annealed with the learned potential PET-MAD-S 1.6, and r²SCAN+rVV10 then chose among several forms. Here its cell has 45 Si, 69 N, 45 H and S in all, on 1.50 nm², which makes 0.67 of the added species per nm². The crystal's own narrow channels run straight through the slab, to its held back.", "definition": "A binding energy is the energy that takes one electron out of that atom's core shell, with the other electrons relaxed and the nuclei held, as in the main line of an X-ray photoelectron spectrum (XPS). It counts from the clean face's vacuum level, with the substrate's own lines held where they are on the clean face, as spectra are aligned in practice. A measured spectrum counts from the sample's Fermi level, and so lies several eV lower, so it's the distances between the lines here, the substrate's included, that compare with one. A shift is this line less the other, so that a positive one is a higher binding energy. Its initial-state part is the change in the depth of the shell's Kohn–Sham level without a hole, and its final-state part is the rest, which is negative where the hole is better screened. Satellites, multiplets and vibrations are left out.", "method": "Plane-wave PAW DFT in VASP 6.6.1, in r²SCAN, HSE06 and PBEsol, all on that one structure, with a cutoff of 450 eV, real-space projectors, Gaussian smearing of 0.05 eV, the Γ point, and the Coulomb kernel cut off across the vacuum. The PAW files are Si_GW, N_GW, H and S_GW. Each energy is the difference of two self-consistent total energies, with and without the hole (ΔSCF). The hole is spherical and has no spin, and the rest of the core is frozen. The runs have no spin. The electron leaves the slab. Our own classical correction turns the thin slab, with a hole in every cell, into a thick solid with one hole. It treats the hole as a charge in a layered dielectric (after Komsa and Pasquarello, Phys. Rev. Lett. 110, 095505, 2013), whose permittivity is the slab's own answer to a field in r²SCAN. With a hole the bands' fillings are held, with few or no empty bands, so VASP's warnings of too few bands and of their order are expected. The energy is minimised until a step gains under 3 meV, or for at most 16 steps (twice, if those still gain over 30), in PBEsol from the ground state's orbitals, and then in each other functional from the last one's. That aims at the state which grows out of the ground state, though where the hole pulls an empty level down, electrons can drift into it. Charges are Bader's, from critic2, and count the hole's own. They're only a rough guide to a shift, since a hole makes its atom's basin swell, and the border between two atoms of one element moves easily. So a species' gain of Bader electrons overstates what the hole draws from the slab, most of all where its atom is bonded to the surface. A bond here is a distance within about 0.4 Å of the sum of two covalent radii.", "scale": "The calculation gives only differences, so each functional is made to match one measured line of each element, which no shift depends on: S 2p3/2 at 170.2 eV in H2S gas (as given by Jolly, 1980); Si 2p3/2 at 107.1 eV in SiH4 gas (our estimate from the 107.3 eV that Ozaki et al., 2016 give for Si 2p, which we take for the doublet's centre); N 1s at 405.52 eV in NH3 gas (as given by Jana and Herbert, 2023).", "known_errors": "Our lab check was on OH, water and small molecules on oxides, half of them on TiO₂. r²SCAN missed 14 measured shifts between two lines of one element in one sample by 0.30 eV on average, or 11% of their mean size (HSE06 by 0.31 eV and PBEsol by 0.29 eV), and by 1.1 at most, and had the right sign in 14 of the 14 of 0.2 eV or more. It missed 4 distances between lines of unlike elements by 0.34 eV on average, or 0.16% (HSE06 by 0.26 eV and PBEsol by 0.53 eV), and by 0.5 at most. That met our own marks. It had no case like this one, with such a species on this sort of substrate, so these values' errors may be larger. On the molecules by which we chose the PAW files, r²SCAN's shifts differed on average from those of all-electron PySCF, whose whole core relaxes, by 0.29 eV for S (6%; 6 molecules; 0.05 eV in the final-state part alone), 0.18 eV for Si (7%; 6 molecules; 0.11 eV in the final-state part alone) and 0.04 eV for N (1%; 8 molecules; 0.02 eV in the final-state part alone). In tests on a few insulators and semiconductors, a line moved by 0.03 eV on average and 0.16 at most with the holes twice as far apart, at the same coverage (21 holes, in PBEsol); by 0.03 eV on average and 0.10 at most with a thicker slab (9 holes, in PBEsol); by 0.01 eV on average and 0.08 at most with a finer k-mesh (15 holes, in PBEsol); by 0.03 eV on average and 0.13 at most with a cutoff of 600 eV and exact projectors (9 holes, in r²SCAN). Between our thin slabs of one compound, the distance of the substrate's own lines from each other varies by up to about 0.4 eV (0.7 in SrTiO₃). No shift of a surface species from a free molecule was checked against measurements, and such a one also has the error of the face's vacuum level. The lines are for this coverage, and include the field of the species in the other cells. In three PBEsol tests outside metals, a quarter of the coverage moved a line by 0.14 to 0.37 eV, or 14 to 27% of the species' change to the vacuum level. A line also depends on its structure: bonds 0.02 Å shorter moved one molecule's Hf 4f by 0.22 eV.", "substrate": {"about": "Its own lines are of a hole on one atom near the clean slab's middle, which is only 4 Å under its outermost atoms, moved by their initial-state shifts to the mean of that element's atoms there.", "binding_energy_eV": {"Si 2p3/2": {"r²SCAN": 104.67, "HSE06": 104.68, "PBEsol": 104.55}, "N 1s": {"r²SCAN": 400.42, "HSE06": 400.44, "PBEsol": 400.55}}, "standard_deviation_of_those_atoms'_levels_in_r²SCAN_eV": {"Si": 0.05, "N": 0.1}, "electronic_permittivity_in_the_slab's_middle_in_r²SCAN": 4.1, "change_of_the_vacuum_level_from_the_clean_face's_in_r²SCAN_eV": -0.01}, "lines": [{"line": "S 2p3/2", "atom": "S1", "which_is": "S, bonded to N and Si of the surface", "atoms_like_it_with_itself": 1, "bond_lengths_ang": {"surface N": [1.77], "surface Si": [2.19]}, "hydrogen_bonds": ["accepted from N, 2.64 Å from the H"], "height_over_the_clean_face's_outermost_heavy_atom_ang": 0.4, "binding_energy_eV": {"r²SCAN": 166.76, "HSE06": 166.84, "PBEsol": 166.77}, "shifts": [{"from": "free H2S's S bonded to 2 H", "eV": {"r²SCAN": -3.44, "HSE06": -3.36, "PBEsol": -3.43}, "initial-state_part_in_r²SCAN_eV": -1.0, "final-state_part_in_r²SCAN_eV": -2.44}], "in_r²SCAN": {"bader_charge_without_and_with_the_hole_e": [-0.38, -0.13], "species'_gain_of_bader_electrons_with_the_hole": 0.74, "correction_for_the_hole's_images_already_included_eV": 2.09}}, {"line": "Si 2p3/2", "atom": "Si2", "which_is": "surface Si bonded to 3 N, and to S of the species", "atoms_like_it_with_itself": 1, "bond_lengths_ang": {"N": [1.7, 1.72, 1.73], "species S": [2.19]}, "height_over_the_clean_face's_outermost_heavy_atom_ang": -1.4, "binding_energy_eV": {"r²SCAN": 104.82, "HSE06": 104.87, "PBEsol": 104.71}, "shifts": [{"from": "the substrate's own line", "eV": {"r²SCAN": 0.15, "HSE06": 0.19, "PBEsol": 0.15}, "initial-state_part_in_r²SCAN_eV": 0.22, "final-state_part_in_r²SCAN_eV": -0.07}], "in_r²SCAN": {"bader_charge_without_and_with_the_hole_e": [2.98, 2.62], "correction_for_the_hole's_images_already_included_eV": 1.96}}, {"line": "N 1s", "atom": "N3", "which_is": "surface N bonded to 2 H, and to S of the species", "atoms_like_it_with_itself": 1, "bond_lengths_ang": {"H": [1.01, 1.01], "species S": [1.77]}, "height_over_the_clean_face's_outermost_heavy_atom_ang": 1.5, "binding_energy_eV": {"r²SCAN": 403.39, "HSE06": 403.44, "PBEsol": 403.34}, "shifts": [{"from": "the substrate's own line", "eV": {"r²SCAN": 2.97, "HSE06": 3.0, "PBEsol": 2.79}, "initial-state_part_in_r²SCAN_eV": 2.25, "final-state_part_in_r²SCAN_eV": 0.72}], "in_r²SCAN": {"bader_charge_without_and_with_the_hole_e": [-1.17, -1.15], "correction_for_the_hole's_images_already_included_eV": 2.2}}], "agreement_of_the_functionals": {"shifts_whose_sign_they_agree_on": 3, "shifts_whose_sign_they_disagree_on": 0, "their_mean_span": "0.11 eV, or 5% of the shifts' mean size"}, "clean_face's_top_atoms'_binding_energies_in_r²SCAN_eV": ["N bonded to 2 H and Si, 0.0 Å deep: 402.16", "Si bonded to 4 N, 1.4 Å deep: 104.83", "N bonded to H and 2 Si, 1.5 Å deep: 400.95", "N bonded to 3 Si, 1.2 Å deep: 400.59", "Si bonded to 4 N, 2.9 Å deep: 104.71", "N bonded to 3 Si, 2.9 Å deep: 400.64"], "structure": {"about": "In Å, with z along the outward normal. The atoms with lines are numbered, and the rest of the species and the slab's nearest atoms follow.", "cell_ang": [[13.158, 0.0, 0.0], [-6.579, 11.395, 0.0], [0.0, 0.0, 21.0]], "atoms": ["S1 0.00 0.00 0.00", "Si2 -0.72 -0.97 -1.83", "N3 -1.08 -0.88 1.10", "H -0.49 -1.25 1.83", "H -1.69 -0.20 1.53", "N -0.08 -2.54 -1.89", "N -2.42 -1.17 -1.68", "N -0.22 -0.18 -3.27", "H -0.49 -3.17 -1.20", "H -2.31 -2.94 0.39", "H -1.75 1.59 -1.16", "H 1.44 1.92 -1.19", "N 1.76 1.23 -1.87", "Si -0.72 -0.98 -4.73", "Si -3.08 -2.77 -1.80", "Si -3.48 0.18 -1.81", "Si 0.78 1.24 -3.27", "Si 0.44 -3.40 -3.27", "H -4.00 -0.25 0.44", "N -2.47 1.55 -1.89", "H 1.45 -2.89 -0.25", "N -2.44 -1.18 -4.70", "N -0.02 -2.57 -4.73", "N -2.51 -3.55 -0.39", "N -2.68 -3.60 -3.27"]}, "run_times": ["the ground state of a slab in VASP, in PBEsol and then r²SCAN and then HSE06, with its answer to a field (160 atoms): 1,881 s on 16 vCPUs (Intel Xeon).", "a core hole of a slab in VASP, in PBEsol and then r²SCAN and then HSE06, 3 runs (160 atoms): 863 to 1,203 s each on 16 vCPUs (AMD EPYC)."]}